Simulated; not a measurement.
{"formula": "Cd(NH3)2B6O10N2H6", "space_group": "Fdd2", "property": "band gap", "method": {"name": "HSE06, without phonons or spin–orbit coupling, but for the values that name the coupling", "program": "dft"}, "structure": {"cell": {"a": 9.636, "b": 23.421, "c": 8.816}, "sites": [["Cd", "8a", 0, 0, 0.0055], ["B", "16b", 0.0237, 0.0694, 0.7021], ["B", "16b", 0.0474, 0.24, 0.9942], ["B", "16b", 0.0923, 0.2758, 0.7367], ["O", "16b", 0, 0.2514, 0.8362], ["O", "16b", 0.0486, 0.0577, 0.5403], ["O", "16b", 0.0775, 0.2703, 0.5839], ["O", "16b", 0.1186, 0.4379, 0.2497], ["O", "16b", 0.1225, 0.0395, 0.8003], ["N", "16b", 0.0073, 0.416, 0.6354], ["N", "16b", 0.0501, 0.1362, 0.7209], ["H", "16b", 0.0169, 0.3385, 0.1586], ["H", "16b", 0.0371, 0.1204, 0.0923], ["H", "16b", 0.042, 0.1501, 0.8312], ["H", "16b", 0.0464, 0.0713, 0.23], ["H", "16b", 0.1018, 0.3992, 0.943], ["H", "16b", 0.1063, 0.4067, 0.6656]], "relaxed_in": "r²SCAN+rVV10", "starting_structure": "a calculated one from the Materials Project"}, "values": {"band_gap_eV": 6.14, "gap_type": "direct", "valence_top_at": "Γ", "conduction_bottom_at": "Γ", "least_direct_gap_eV": 6.14, "band_gap_with_spin_orbit_eV": 6.14}, "ground_state": {"method": "r²SCAN+rVV10", "program": "dft", "energy_above_hull_meV_per_atom": 0, "band_gap_eV": 4.85, "magnetic_order": "none"}, "notes_on_the_results": {"notes": ["Spin–orbit coupling doesn't change the gap in r²SCAN on this structure, and so is taken not to change HSE06's."], "on_the_method": {"known_error": "In our tests on 19 crystals other than halides to which it gave over 6 eV, HSE06 missed the measured gap, mostly an edge of absorption, by 0.65 eV on average, and was usually too narrow."}}, "run_times": {"this_property": ["HSE06 single point with band energies (66 atoms, 15 k-points, bands at 4 k-points): 66 s on 16 vCPUs (AMD EPYC).", "r²SCAN single point, 2 runs (66 atoms): 15 s (25 k-points) and 31 s (96 k-points) on 16 vCPUs (AMD EPYC).", "r²SCAN single point with band energies, 2 runs (66 atoms, 25 k-points): 16 s (bands at 4 k-points) and 35 s (bands at 43 k-points) on 16 vCPUs (AMD EPYC).", "r²SCAN+SOC single point with band energies (66 atoms, 25 k-points, with a search for the band edges over many further k-points): 2.5 min on 16 vCPUs (AMD EPYC).", "Together these used 83 vCPU-minutes.", "Of these, the runs added for a study of the band edges with spin–orbit coupling (methods run: r²SCAN, r²SCAN+SOC) used 65 vCPU-minutes.", "A calculation may also rest on runs that weren't added for it."]}}